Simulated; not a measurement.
{"property": "formation energy and charge levels of a defect in a 2D semiconductor or insulator", "host": "monolayer InSe (GaSe type)", "formula": "InSe", "defect": "an interstitial of Pt inside the layer", "symbol": "Pt_i", "series": ["Interstitials in monolayer InSe, with what is put in changing", "Monolayers with Pt as an interstitial, with the host changing"], "method": "Plane-wave PAW DFT in our DFT code, on a free-standing monolayer that repeats only in its plane, with no symmetry and no vibrations. r²SCAN+rVV10 made 91 rough relaxations in a cell of 36 sites at one k-point, from different sites, remade bonds, random moves and net spins, and from the lowest neutral shapes among 120 relaxations in a learned potential. The search had no starts from the learned potential PET-MAD. In 3,051 other cases its starts gave a neutral form over 0.1 eV (4% of a typical gap) below the other first starts' in 1.0%, and such a form of another defect in 2.4%. That test covered only neutral states. r²SCAN+rVV10 relaxed the lowest few at each charge in the main cell of 144 sites at Γ, and HSE06, which has no dispersion here, relaxed the lowest few of those, and each charge's shape at the next. r²SCAN+rVV10 also tried HSE06's lowest. rev-vdW-DF2 relaxed only r²SCAN+rVV10's lowest, or failing that HSE06's. Each of these three functionals has its own lattice, which is held. Forces were brought under 0.025 eV/Å. The charges from −2 to +2 were tried. The screened hybrid is a single point on HSE06's structure. It is r²SCAN with a share of exact exchange that follows the sheet's calculated screening, from 14% at short range to 100% at long range. Spin–orbit coupling is only in the values that name it, which are single points with any moment along the normal. Each listed charge's lowest state in the main cell was tested by our DFT code's search for lower electronic states. A charged cell is corrected to a lone defect by our own form of the dielectric-slab correction (after Komsa and others, Phys. Rev. X 4, 031044), with r²SCAN+rVV10's static polarisabilities and the far atoms' potentials. The large cell has 256 sites.", "lab_check_and_known_error": "This kind missed its lab check for levels, sites and ionisation energies, and passed it for the type of doping. The levels were measured by tunnelling in Mo and W dichalcogenides on substrates, while these sheets are free, and are themselves uncertain by 0.1 to 0.35 eV. With spin–orbit shifts added, HSE06's one-electron levels missed 21 measured depths by 0.30 eV on average (14% of the gap, against a mark of 10%), mostly by being shallower, and ordered 87% of clearly different pairs rightly. Its charge transition levels missed 12 by 0.29 eV (15%), the screened hybrid's by 0.27 (14%), and both ordered only 55% rightly. HSE06 had the measured type of doping in 24 of 26 cases, and the site, shape or spin in 10 of 14, some of them measured on thicker crystals, and two hosts' ionisation energies missed by 3% on average. Before doubtful measurements were set aside those were 25 of 29, 10 of 15 and, for three hosts, 6%. No formation energy was checked against a measurement. In r²SCAN+rVV10, and mostly in Mo and W dichalcogenides, a cell about twice as large moved formation energies and levels by 0.02 eV on average (under 1% of the mean energy or gap), though a shallow carrier's can move by 0.2. In that functional VASP repeated 49 formation energies to 0.02 eV on average (0.7% of their mean size), and 99 levels to under 0.01 eV (0.3% of the gap). In 59 cases from across this kind, a search with three times the starts found an HSE06 state that was over 0.1 eV lower (4% of a typical gap) at 10 of 195 charges, by up to 0.85 eV, though at none in a Mo or W dichalcogenide.", "definitions": "A defect counts as named while its guests stay near their sites and no other atom leaves its own by most of a bond. Other defects of the same atoms, such as swaps, weren't searched in full. Charge transition levels are thermodynamic, between the lowest shapes and spins found at each charge, and include the weakly screened energy of charging a sheet in vacuum. Of the band gaps, only the screened hybrid's and G₀W₀'s have that energy too, so a level just beyond another method's edge (a negative depth) can be inside a free sheet's gap. The screened hybrid's depths can be a few tenths of an eV too large, as its gap is mostly wider than G₀W₀'s and lacks spin–orbit coupling. A substrate or a dielectric would narrow the gap, and make donors and acceptors shallower. A carrier spreads over the cell if its mean weight on the outer half of the atoms is over 60% of that on all. A charge that is only such a carrier isn't counted, and a method that doesn't hold a charge has no value for its levels. A defect that is positive at mid-gap acts as a donor, and one that is negative as an acceptor, while a neutral one may still be a deep trap. There two charges are given where a level lies within 0.1 eV, and a neutral defect's spread carrier counts as given up. The screening length is 2π times the in-plane polarisability. One-electron levels are Kohn–Sham eigenvalues above that method's valence band, aligned by the far atoms with no charge correction. They're among the ten bands on either side of the last filled one, less those that spread over the cell. Without spin or spin–orbit coupling each holds two electrons. HSE06's solid reservoirs have r²SCAN+rVV10's cells, which are scaled to its own minimum unless they hold layers, chains or molecules. In a limit that is rich in one of the host's elements, the monolayer sets the other's, and no further compound is considered. A method in which the monolayer is unstable against its elements has no such limits. Heights count from the bent sheet, and nearest atoms are in Å from the defect's middle, with z along the normal. Moments are Hirshfeld's. A small v is a vacancy.", "notes": ["HSE06 suits metals poorly, so its formation energies that rest on metallic Pt are less sure, though the levels don't rest on that. In HSE06, r²SCAN+rVV10 and rev-vdW-DF2 that metal has a cohesion of about 4.9, 6.1 and 5.9 eV an atom.", "In the screened hybrid the charge +2 isn't listed as stable, since it's the lowest only at Fermi levels where the perfect sheet itself traps carriers, or within 0.05 eV of those."], "host_values": {"lattice_constants_Å": {"HSE06": [4.039], "r²SCAN+rVV10": [4.007], "rev-vdW-DF2": [4.049]}, "bonds_in_HSE06_Å": {"In–Se": [2.65], "In–In": [2.8]}, "band_gap_eV": {"HSE06": 2.27, "screened hybrid": 3.18, "r²SCAN+rVV10": 2.07, "rev-vdW-DF2": 1.46, "r²SCAN+rVV10 with spin–orbit coupling": 2.05, "G₀W₀ from r²SCAN, on HSE06's structure": 3.02}, "valence_band_from_the_vacuum_eV": {"HSE06": -6.43, "screened hybrid": -6.95, "r²SCAN+rVV10": -6.27, "rev-vdW-DF2": -6.16, "r²SCAN+rVV10 with spin–orbit coupling": -6.24}, "static_screening_length_in_r²SCAN+rVV10_Å": 40.1, "carriers_trapped_by_the_perfect_sheet": {"about": "In the same cells and methods, the sheet with no defect was searched for a pair of holes or of electrons that traps itself, from joined atoms and broken bonds, and in HSE06 for a single carrier, from a few distortions. A positive depth means that they are lower trapped than in the band, and a negative one that the state is metastable. No barrier to trapping was calculated, and none of this was checked against a measurement.", "states": [{"carriers": "a hole", "structure_in_HSE06": "No bond is made or broken. The largest moment is 0.09 μB, on Se.", "transition": "(+1/0)", "above_the_valence_band_eV": {"HSE06": -0.24, "screened hybrid": 0.2}}, {"carriers": "two holes", "structure_in_HSE06": "One In lies 1.09 Å outwards from a site of In, with 3 Se at 2.52 Å. One In lies 1.09 Å outwards from a site of In, with 3 Se at 2.52 Å. Those two sites are 2.80 Å apart, one above the other.", "transition": "(+2/0)", "above_the_valence_band_eV": {"HSE06": -0.41, "screened hybrid": -0.05, "r²SCAN+rVV10": -0.74}}]}, "formation_energy_eV_per_formula_unit": {"HSE06": -1.29, "r²SCAN+rVV10": -1.2, "rev-vdW-DF2": -0.89}}, "formation_energy_when_neutral_eV": {"from fcc Pt": {"HSE06": 0.07, "r²SCAN+rVV10": 0.42, "rev-vdW-DF2": 0.46, "r²SCAN+rVV10 in the large cell": 0.42}}, "energy_released_as_the_free_neutral_atom_joins_the_sheet_eV": {"HSE06": 4.79, "r²SCAN+rVV10": 5.69, "rev-vdW-DF2": 5.44, "r²SCAN+rVV10 in the large cell": 5.69}, "agreement_of_the_methods": "HSE06, r²SCAN+rVV10 and rev-vdW-DF2 agree on the sign of the formation energy from the elements, and span 0.39 eV, or 85% of the largest. HSE06, screened hybrid, r²SCAN+rVV10 and rev-vdW-DF2 agree on its charge at mid-gap. From the vacuum, the 4 functionals' (+2/+1) levels span 0.12 eV, or 5% of HSE06's gap. From the vacuum, the 4 functionals' (+1/0) levels span 0.06 eV, or 3% of HSE06's gap. From the vacuum, the 3 functionals' (0/-1) levels span 0.10 eV, or 4% of HSE06's gap. From the vacuum, the 3 functionals' (-1/-2) levels span 0.06 eV, or 3% of HSE06's gap. From the vacuum, the 4 functionals' (0/-2) levels span 0.30 eV, or 13% of HSE06's gap.", "states": [{"charge": 2, "method": "HSE06", "net_spin_μB": 0, "structure": "One Pt lies in the sheet's middle plane, in line with a site of Se along the normal, with 2 Se at 2.57 Å and 6 In at 2.86 Å.", "Bader_charges_e": ["Pt -0.69"], "charge_correction_eV": 2.74, "nearest_atoms": ["Pt 0.00 0.00 0.00", "Se -0.01 0.00 2.57", "Se -0.01 0.00 -2.57", "In 2.11 1.22 -1.47", "In 2.11 1.22 1.49", "In -0.01 -2.45 1.48", "In -0.01 -2.45 -1.47", "In -2.13 1.22 -1.47", "In -2.13 1.22 1.48"]}, {"charge": 1, "method": "HSE06", "net_spin_μB": 1, "structure": "One Pt lies in the sheet's middle plane, in line with a site of Se along the normal, with 2 Se at 2.59 Å and 6 In at 2.85 Å.", "largest_moments_μB": ["Pt 0.22", "In 0.06", "In 0.06", "In 0.06", "In 0.06", "In 0.06", "In 0.06"], "Bader_charges_e": ["Pt -0.70"], "charge_correction_eV": 0.69, "nearest_atoms": ["Pt 0.00 0.00 0.00", "Se 0.01 0.00 2.59", "Se 0.01 0.00 -2.59", "In -2.11 1.23 1.44", "In -2.11 1.23 -1.44", "In 0.01 -2.46 1.44", "In 0.01 -2.46 -1.44", "In 2.14 1.22 1.44", "In 2.14 1.22 -1.44"], "next_states_found": [{"higher_by_eV": {"HSE06": 0.4}, "net_spin_μB": 1, "structure": "One Pt lies 0.28 Å from the sheet's middle plane, in line with a site of Se along the normal, with 6 In at 2.66 (×2), 2.69 and 2.75 (×3) Å and 1 Se at 2.83 Å. Of the host's atoms, these have drawn apart: In–In from 2.80 to 3.30 Å and In–In from 2.80 to 3.39 Å."}]}, {"charge": 0, "method": "HSE06", "net_spin_μB": 0, "structure": "One Pt lies 0.26 Å from the sheet's middle plane, in line with a site of Se along the normal, with 6 In at 2.64 (×3) and 2.72 (×3) Å and 1 Se at 2.85 Å.", "Bader_charges_e": ["Pt -1.12"], "nearest_atoms": ["Pt 0.00 0.00 0.24", "In 1.96 1.13 1.59", "In -0.01 -2.27 1.58", "In -1.97 1.13 1.58", "In 1.72 0.99 -1.61", "In -0.01 -2.00 -1.60", "In -1.74 1.00 -1.60", "Se -0.01 0.00 3.09", "Se -0.01 0.00 -3.41"], "next_states_found": [{"higher_by_eV": {"HSE06": 0.35}, "net_spin_μB": 0, "structure": "One Pt lies in the sheet's middle plane, in line with a site of Se along the normal, with 2 Se at 2.56 Å and 6 In at 2.85 Å."}, {"higher_by_eV": {"HSE06": 0.51}, "net_spin_μB": 0, "structure": "One Pt lies in the sheet's middle plane, in a hollow, with 6 In at 2.68 Å."}]}, {"charge": -1, "method": "HSE06", "net_spin_μB": 1, "structure": "One Pt lies in the sheet's middle plane, in a hollow, with 6 In at 2.66 Å. Of the host's atoms, these have drawn apart: In–In from 2.80 to 3.32 Å and In–In from 2.80 to 3.34 Å (×2).", "largest_moments_μB": ["Se 0.10", "Se 0.10", "Se 0.10", "Se 0.10", "Se 0.10", "Se 0.10", "Pt 0.09"], "Bader_charges_e": ["Pt -1.17"], "charge_correction_eV": 0.69, "nearest_atoms": ["Pt 0.00 0.00 0.00", "In 0.01 2.07 1.67", "In 0.01 2.07 -1.67", "In -1.79 -1.04 1.67", "In -1.79 -1.04 -1.67", "In 1.80 -1.04 -1.66", "In 1.80 -1.04 1.66", "Se -2.16 1.24 3.07", "Se -2.16 1.25 -3.07", "Se 2.17 1.24 3.06", "Se 0.01 -2.50 3.06", "Se 2.17 1.24 -3.06", "Se 0.01 -2.50 -3.06"]}, {"charge": -2, "method": "HSE06", "net_spin_μB": 0, "structure": "One Pt lies in the sheet's middle plane, in a hollow, with 6 In at 2.64 Å. Of the host's atoms, these have drawn apart: In–In from 2.80 to 3.52 Å (×3).", "Bader_charges_e": ["Pt -1.28"], "charge_correction_eV": 2.79, "nearest_atoms": ["Pt 0.00 0.00 0.00", "In 1.70 -0.98 1.76", "In 1.70 -0.98 -1.76", "In 0.00 1.97 1.76", "In 0.00 1.97 -1.76", "In -1.70 -0.98 1.76", "In -1.70 -0.98 -1.76"]}], "lowest_neutral_shapes_of_the_search": [{"method": "r²SCAN+rVV10, roughly, in the small cell", "above_the_lowest_eV": 0.0, "net_spin_μB": 0, "structure": "One Pt lies 0.22 Å from the sheet's middle plane, in line with a site of Se along the normal, with 6 In at 2.62 (×2), 2.64, 2.70 (×2) and 2.71 Å and 1 Se at 2.91 Å. Of the host's atoms, these have drawn apart: In–In from 2.78 to 3.24 Å."}, {"method": "r²SCAN+rVV10, roughly, in the small cell", "above_the_lowest_eV": 0.03, "net_spin_μB": 0, "structure": "One Pt lies in the sheet's middle plane, in line with a site of Se along the normal, with 6 In at 2.65 (×4) and 2.66 (×2) Å. Of the host's atoms, these have drawn apart: In–In from 2.78 to 3.28 Å."}, {"method": "r²SCAN+rVV10, roughly, in the small cell", "above_the_lowest_eV": 0.35, "net_spin_μB": 0, "structure": "One Pt lies in the sheet's middle plane, in line with a site of Se along the normal, with 2 Se at 2.58 Å and 6 In at 2.83 Å."}, {"method": "r²SCAN+rVV10, roughly, in the small cell", "above_the_lowest_eV": 0.42, "net_spin_μB": 0, "structure": "One Pt lies in the sheet's middle plane, in a hollow, with 6 In at 2.67 (×4) and 2.69 (×2) Å."}], "run_times": ["r²SCAN+rVV10 single point in our DFT code (36 atoms): 12 s on 4 vCPUs (AMD EPYC).", "r²SCAN+rVV10 rough relaxations of the search, up to eight in turn, in our DFT code, 19 runs (37 atoms): 54 to 681 s each on 4 vCPUs (AMD EPYC 9755).", "relaxations with a learned potential, and not DFT (37 atoms): 8 s on one shared H100.", "r²SCAN+rVV10 single point in our DFT code, 5 runs (144 to 145 atoms): 93 to 340 s each on 16 vCPUs (AMD EPYC, AMD EPYC 9755).", "r²SCAN+rVV10 relaxation in our DFT code, 5 runs (145 atoms): 357 to 421 s each on 16 vCPUs (AMD EPYC 9755).", "r²SCAN+rVV10 relaxation in our DFT code, in which at least one calculation stopped for want of memory, 4 runs (145 atoms): 218 to 254 s each on 16 vCPUs (AMD EPYC 9755, Intel Xeon 6975P-C).", "r²SCAN+rVV10 relaxation in our DFT code, 9 runs (145 to 257 atoms): 20 to 65 s each on one H100.", "HSE06 single point in our DFT code (144 atoms): 15 s on one H200.", "HSE06 relaxation in our DFT code, 11 runs (145 atoms): 16 to 39 s each on one H100.", "HSE06 search for a lower electronic state in our DFT code, 5 runs (145 atoms): 54 to 67 s each on one H100.", "r²SCAN+rVV10 search for a lower electronic state in our DFT code, in which at least one calculation stopped for want of memory, 5 runs (145 atoms): 240 to 737 s each on 16 vCPUs (AMD EPYC 9755, Intel Xeon 6975P-C).", "r²SCAN+rVV10 search for a lower electronic state in our DFT code, 5 runs (145 atoms): 23 to 30 s each on one H100.", "screened hybrid single point in our DFT code (144 atoms): 60 s on one H200.", "screened hybrid single point with a search for a lower electronic state in our DFT code, 5 runs (145 atoms): 106 to 259 s each on one H100.", "rev-vdW-DF2 single point in our DFT code (144 atoms): 48 s on 16 vCPUs (AMD EPYC).", "rev-vdW-DF2 relaxation with a search for a lower electronic state in our DFT code, 5 runs (145 atoms): 258 to 807 s each on 16 vCPUs (AMD EPYC 9755).", "r²SCAN+rVV10 spin–orbit single point in our DFT code (144 atoms): 19 s on one H200.", "r²SCAN+rVV10 spin–orbit single point with a search for a lower electronic state in our DFT code, 5 runs (145 atoms): 35 to 75 s each on one H100.", "r²SCAN+rVV10 single point in our DFT code, 3 runs (145 to 256 atoms): 15 to 21 s each on one H100.", "r²SCAN+rVV10 single point in our DFT code, in which at least one calculation stopped for want of memory, 2 runs (145 atoms): 323 to 392 s each on 16 vCPUs (AMD EPYC 9755)."]}